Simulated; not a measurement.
{"formula": "K3Y(BO3)2", "space_group": "Pnnm", "property": "Bader charges", "method": {"name": "r²SCAN, with Bader's analysis of the density", "program": "our DFT code", "known_error": "In our tests on over 100 crystals, our DFT code's and VASP's mean charges of an element differed by 0.01 e in the median, and by about 0.3 e at most, in perchlorates, where our DFT code's match a calculation with all the electrons."}, "notes": ["A Bader charge is not an oxidation state: in a salt it's usually smaller, and in an alloy it also counts how the atoms share the space.", "Our own script averages the atoms' charges, and gives any maximum of the density on a bond between two like atoms of a non-metal or metalloid to those atoms.", "The remaining notes are on the crystal's structure and ground state.", "The gap in r²SCAN is typically 20 to 30% too narrow, by our tests."], "structure": {"cell": {"a": 6.8, "b": 9.366, "c": 5.533}, "sites": [["K", "2a", 0, 0, 0], ["K", "4g", 0.2286, 0.3322, 0], ["Y", "2d", 0, 0.5, 0.5], ["B", "4g", 0.2366, 0.666, 0], ["O", "4g", 0.3071, 0.8046, 0], ["O", "8h", 0.2002, 0.5968, 0.2164]], "relaxed_in": "r²SCAN", "starting_structure": "a calculated one from the Materials Project"}, "values": {"mean_charges_e": {"K": 0.84, "Y": 2.29, "B": 2.39, "O": -1.6}, "mean_basin_volumes_Å3": {"K": 19.2, "Y": 12.3, "B": 1.8, "O": 17.1}}, "ground_state": {"method": "r²SCAN", "program": "our DFT code", "energy_above_hull_meV_per_atom": 0, "magnetic_order": "none"}, "run_times": {"this_property": ["Our DFT code, r²SCAN single point with Bader charges (24 atoms, 120 k-points): 12 s on 16 vCPUs (AMD EPYC)."]}}